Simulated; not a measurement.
{"formula": "SrPdH3", "space_group": "Pm-3m", "property": "electric field gradients and quadrupole couplings", "method": {"name": "r²SCAN", "program": "dft", "known_error": "In our tests on 74 crystals, 83 quadrupole couplings of various elements lay typically 10% from the measured ones, and within 25% four times in five, though small ones can be far off."}, "notes": ["The gradients are for atoms at rest. Vzz is the tensor's principal value of largest size. A coupling is the size of eQVzz/h, for the isotope's tabulated quadrupole moment Q (Stone, IAEA, INDC(NDS)-0833, 2021).", "Our tests had no ²H."], "values": {"sites": {"Sr": {"Vzz_1e21_V_per_m2": 0.0}, "Pd": {"Vzz_1e21_V_per_m2": 0.0}, "H": {"Vzz_1e21_V_per_m2": 0.25, "asymmetry": 0.0, "Vzz_axis": "along ⟨100⟩ (towards a neighbouring Pd)", "isotope": "2H", "quadrupole_coupling_size_MHz": 0.017, "highest_NQR_line_MHz": 0.013}}}, "structure": {"cell": {"a": 3.824}, "sites": [["Sr", "1a", 0, 0, 0], ["Pd", "1b", 0.5, 0.5, 0.5], ["H", "3c", 0, 0.5, 0.5]], "relaxed_in": "r²SCAN", "starting_structure": "a calculated one from the Materials Project"}, "ground_state": {"method": "r²SCAN", "program": "dft", "energy_above_hull_meV_per_atom": 0, "magnetic_order": "none"}, "notes_on_the_results": {"notes": ["Among the atoms of H, Vzz lies along 3 different directions."]}, "run_times": {"this_property": ["r²SCAN single point with electric field gradients, 2 runs (5 atoms): 3 s (3,456 k-points) and 6 s (6,750 k-points) on 4 vCPUs (Intel Xeon)."]}}